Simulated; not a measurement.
{"formula": "RbMnF3", "space_group": "Pm-3m", "property": "the electronic and static permittivities, Born charges and optical vibrations at Γ", "method": {"name": "the dielectric response, starting from the crystal as relaxed in HSE06+D3", "program": "our DFT code", "run_in": "HSE06+D3", "as_run": ["Our DFT code calculated the response to a field and the vibrations at Γ by perturbation theory in HSE06+D3, for the relaxed crystal, in its magnetic order. The force constants come from a coarser k-mesh than usual, on which soft polar vibrations come out too soft."], "by_quantity": ["birefringence: HSE06+D3, of the electrons alone, at long wavelengths; in size", "refractive index: HSE06+D3, of the electrons alone, at long wavelengths"], "in_general": "Perturbation theory gives the electronic permittivity and, except in most magnets, the Born charges. Where it can't take the ground state's functional, another stands in. Harmonic vibrations give the ions' part. Against measurements, r²SCAN's electronic permittivity was typically 5% off (HSE06's 2%), at worst 31% high or 66% low, and the top frequency 3%. Across 120 crystals, r²SCAN's static permittivity was typically 4% off below 20, and 21% above. Our DFT code gives the electrons' response and force constants. A repeat uses VASP. Our own scripts take slopes where runs give only forces or Berry phases, impose symmetry and sum rules, find the modes, and apply Gonze and Lee's formulas."}, "notes": ["Our DFT code calculated the response to a field and the vibrations at Γ by perturbation theory in HSE06+D3, for the relaxed crystal, in its magnetic order. The force constants come from a coarser k-mesh than usual, on which soft polar vibrations come out too soft."], "structure": {"cell": {"a": 4.221}, "sites": [["Rb", "1a", 0, 0, 0], ["Mn", "1b", 0.5, 0.5, 0.5], ["F", "3c", 0, 0.5, 0.5]], "relaxed_in": "HSE06+D3", "starting_structure": "a calculated one from the Materials Project"}, "values": {"electronic_permittivity": 2.27, "static_permittivity": 8.0, "refractive_index": 1.507, "birefringence": 0, "lowest_optical_vibration_at_Γ_in_cm⁻¹": 108, "highest_vibration_at_Γ_without_the_longitudinal_shift_in_cm⁻¹": 382, "highest_vibration_at_Γ_with_the_longitudinal_shift_in_cm⁻¹": 468}, "notes_on_the_results": {"notes": ["Electronic permittivity ε∞, with the ions held: 2.27. Well below the gap and above the vibrations, the mean gives a refractive index of 1.507.", "Born charges in e, as means over directions: Rb +1.25, Mn +2.38, F −1.21 (principal values −1.74, −0.94 and −0.94).", "Static permittivity, with the ions free and the cell held: 8.01. Of the 5.74 that the ions add to the mean, 3.02 comes from the vibration at 190 cm⁻¹ (kinetic energy 62% F and 38% Mn), 1.94 from that at 108 cm⁻¹ (57% Rb, 23% F and 21% Mn) and 0.78 from that at 382 cm⁻¹ (86% F and 14% Mn). The polar vibrations' mean frequency, weighted by what each adds and taken over inverse squares, is 149 cm⁻¹.", "Optical vibrations at Γ, without the longitudinal shift, in cm⁻¹: 108* (×3), 148 (×3), 190* (×3), 382* (×3). Those marked * are infrared-active. The lowest one's kinetic energy is 57% Rb, 23% F and 21% Mn, and the highest one's 86% F and 14% Mn. With the field that a long polar wave brings, the highest frequency in any direction is 468 cm⁻¹, and that vibration's kinetic energy is 74% F and 25% Mn."]}, "run_times": {"this_calculation": ["Our DFT code, HSE06+D3 DFPT Γ-point phonons with their ground state (10 atoms, 3×3×3 k-mesh, spin-polarised): 2.5 min on 16 vCPUs (AMD EPYC).", "Our DFT code, HSE06 single point (10 atoms, 16 k-points, spin-polarised): 8 s on 16 vCPUs (AMD EPYC).", "Our DFT code, HSE06 DFPT permittivity and Born charges with their ground state (10 atoms, 16 k-points, spin-polarised): 32 s on 16 vCPUs (AMD EPYC).", "Together these used 51 vCPU-minutes."]}}